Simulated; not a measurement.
{"material": "amorphous Hf₈₉Ta₁₁ oxide", "nominal_atomic_percent": {"Hf": 29.13, "O": 67.27, "Ta": 3.6}, "how_its_cells_were_made": "The learned potential PET-MAD-S 1.6 cooled 6 melts of about 100 atoms (starting temperature 4100 to 4400 K) at 91 to 97 K/ps, with its pressure corrected to DFT's, to 45% of their starting temperature, and then to 300 K in a few ps. VASP, in r²SCAN+rVV10 without spin, then relaxed each glass's atoms and volume at 0 K. Springs kept the hot anions from pairing. So fast a quench leaves more disorder than a real glass has, and the composition may really crystallise or unmix.", "cell": "Number 4 of 6. One cell's values scatter about the glass's.", "atoms_in_the_cell": {"Hf": 30, "O": 65, "Ta": 2}, "structure": {"method": "A learned potential's quench, last relaxed in r²SCAN+rVV10 by our DFT code.", "cubic_cell_side_angstrom": 10.525, "positions_angstrom": {"Hf": [[7.81, 7.61, 9.65], [7.14, 10.22, 5.62], [9.92, 0.89, 0.83], [4.08, 1.01, 7.79], [2.07, 0.68, 5.06], [1.94, 2.77, 2.2], [5.76, 6.79, 6.08], [2.89, 9.91, 1.77], [10.42, 6.08, 2.09], [4.79, 2.36, 5.02], [7.73, 5.33, 3.68], [9.11, 8.83, 3.33], [4.9, 9.15, 9.9], [7.67, 3.56, 0.88], [4.47, 5.13, 2.99], [0.8, 2.79, 9.13], [9.57, 2.06, 3.97], [0.06, 5.79, 9.25], [6.95, 0.58, 2.47], [7.37, 0.49, 8.82], [2.64, 8.13, 7.47], [2.32, 7.99, 4.35], [9.54, 7.01, 6.21], [0.23, 8.88, 9.76], [4.56, 2.58, 0.23], [3.18, 6.42, 10.44], [8.96, 3.84, 6.49], [3.45, 4.18, 7.79], [5.67, 8.04, 2.37], [1.18, 5.0, 4.92]], "O": [[10.21, 5.2, 7.13], [8.3, 1.61, 10.26], [7.75, 5.95, 5.74], [6.12, 1.09, 4.26], [0.12, 3.24, 5.22], [2.49, 4.27, 6.15], [8.69, 10.05, 1.77], [5.25, 4.19, 4.56], [3.2, 1.29, 1.23], [6.62, 9.18, 8.86], [6.31, 7.89, 0.45], [9.78, 7.17, 0.21], [8.56, 2.1, 2.15], [6.05, 2.11, 1.53], [6.46, 4.6, 2.21], [1.08, 6.98, 5.85], [0.91, 9.86, 0.86], [9.44, 7.3, 8.26], [3.64, 3.82, 1.64], [5.23, 9.95, 1.46], [6.29, 3.28, 9.87], [2.2, 9.33, 5.85], [5.26, 0.76, 9.58], [9.81, 5.76, 4.4], [1.73, 4.62, 8.84], [3.86, 8.52, 3.12], [3.19, 8.48, 0.43], [3.46, 9.72, 8.41], [0.46, 7.81, 3.13], [0.23, 0.72, 9.33], [0.64, 9.27, 7.77], [0.8, 2.5, 0.56], [4.15, 7.39, 8.88], [3.75, 7.32, 5.98], [8.59, 0.1, 7.18], [2.98, 2.26, 3.99], [3.15, 2.44, 9.1], [7.37, 3.88, 7.65], [9.84, 4.05, 9.73], [3.94, 0.62, 5.79], [1.36, 5.84, 0.67], [1.57, 7.31, 9.07], [0.99, 4.38, 2.92], [1.93, 9.96, 3.5], [4.64, 2.8, 6.98], [6.17, 8.66, 6.14], [7.53, 5.52, 10.17], [2.76, 5.97, 3.85], [8.89, 8.66, 5.33], [8.89, 9.53, 9.75], [9.88, 2.39, 7.62], [4.43, 6.47, 1.5], [8.48, 0.41, 4.14], [0.04, 0.64, 5.4], [1.82, 1.3, 7.17], [8.36, 7.11, 2.69], [5.02, 5.3, 7.28], [6.83, 6.72, 8.09], [6.2, 0.79, 7.13], [5.87, 6.59, 3.91], [0.5, 1.42, 2.77], [8.13, 3.44, 4.64], [8.98, 4.69, 2.03], [6.89, 9.21, 3.49], [4.38, 4.8, 9.69]], "Ta": [[10.52, 0.48, 7.3], [6.31, 4.94, 8.77]]}}, "density": {"method": "The volume that VASP's r²SCAN+rVV10 gave after the learned potential's quench.", "known_error": "It was 4% from the measured density (root mean square) in 45 oxide glasses and dense films.", "g_per_cm3": 9.62}, "thermal_conductivity": {"method": "Calculated by the harmonic theory of Allen and Feldman, in r²SCAN+rVV10 without spin, by our plane-wave PAW DFT code. That relaxed the cell's atoms again at its volume, to 0.003 eV/Å, and found its force constants by perturbation theory, at 500 eV and Γ. They were interpolated to 4×4×4 wavevectors, with the long-ranged forces of the Born charges. A mode's diffusivity sums its couplings to the others by the heat flux, and we gave that sum's delta function a Gaussian's standard deviation of 1.2 meV, which is four spacings of the lower half of the modes. The modes have Bose–Einstein statistics, and the structure is frozen at every temperature. Anharmonicity, the long free paths of sound waves, any electrons' heat and a film's interfaces are left out.", "known_error": "It usually reads low, and it failed its check on films. For about 55 bulk oxide glasses at room temperature, it gave a median 0.8 of the measured value, and 0.65 to 1.1 for eight in ten. About a quarter of those were measured as diffusivities, which we multiplied by our own heat capacities. For 19 oxide and nitride films the median was 0.8 too, but that range was 0.5 to 1.6, and it predicted the changes between one laboratory's films no better than assuming none. In–Zn and In–Ga–Zn oxides read 0.45 to 0.75, and no oxide of Hf or Zr could be checked. Other temperatures are nearly unchecked, and the cold values can be much lower still, as Si₃N₄'s was at 100 K.", "at_300_k_w_per_m_k": 0.904, "along_x_y_and_z_at_300_k_w_per_m_k": [0.893, 0.917, 0.904], "by_temperature_w_per_m_k": {"100 K": 0.422, "150 K": 0.595, "200 K": 0.731, "250 K": 0.831, "300 K": 0.904, "400 K": 0.996, "500 K": 1.05, "600 K": 1.08}}, "dielectric_response": {"method": "Perturbation theory in r²SCAN+rVV10 by our DFT code, on a shifted 2×2×2 mesh, with the ions' part from the harmonic modes at Γ. One soft mode can dominate that part in a cell.", "known_error": "These weren't themselves checked against measurements. In 356 oxide cells both constants were a median 2% above those of a method in VASP, whose static constant erred by about 25% against measured oxides. That one was 1.6 to 1.8 times too high for five of nine films with much La or Zr, and only 0.4 to 0.6 of the four highest measured constants, those of Nb₂O₅, SrTa₂O₆, LaLuO₃ and a bismuth borate.", "electronic_dielectric_constant": 4.53, "static_dielectric_constant": 22.6, "mean_born_charges_e": {"Hf": 5.08, "O": -2.53, "Ta": 6.03}}, "run_times": ["r²SCAN+rVV10 relaxation, perturbation theory with a field and Allen–Feldman sums in our DFT code (97 atoms): 688 s on 16 vCPUs (AMD EPYC)."]}